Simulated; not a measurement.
{"formula": "V2MnGa", "space_group": "Immm", "property": "altermagnetism and spin splitting", "method": {"name": "r²SCAN", "program": "dft", "known_error": "Its classing of a given order agreed with a second analysis for all 137 antiferromagnets in our tests, so it is as sure as the calculated order and structure."}, "notes": ["In the calculated order, spins are opposed in all of the Mn–V pairs at 2.58 Å and in all of the V–V pairs at 2.61 Å. The real crystal's pattern can be another.", "The remaining notes are on the crystal's structure and ground state.", "r²SCAN can give a metal moments that are too large, or that the real one lacks, and can choose the wrong order.", "r²SCAN's large moments on V made several metals' volumes over 5% too large in our tests."], "values": {"is_altermagnet": false, "largest_spin_moment_within_a_sphere_μB": 3.04}, "structure": {"cell": {"a": 3.18, "b": 4.133, "c": 8.375}, "sites": [["V", "4i", 0, 0, 0.2425], ["Mn", "2b", 0, 0.5, 0.5], ["Ga", "2d", 0.5, 0, 0.5]], "relaxed_in": "r²SCAN", "starting_structure": "a calculated one from the Alexandria database"}, "ground_state": {"method": "r²SCAN", "program": "dft", "energy_above_hull_meV_per_atom": 41, "magnetic_order": "antiferromagnetic"}, "notes_on_the_results": {"notes": ["It isn't an altermagnet, since a translation takes one spin's atoms to the other's, which makes the two spins' bands the same at every k-point. None of the orders that were searched is one."]}}